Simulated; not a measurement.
{"formula": "Nb5Sb4", "space_group": "I4/m", "property": "orbital make-up of the electronic states", "method": {"name": "r²SCAN, with Löwdin's projections of the states", "program": "our DFT code", "known_error": "In our tests on 61 crystals, our DFT code and VASP agreed within 0.05 eV on a centre and 1 point on a share nine times in ten, but another choice of orbitals often changes a share by 10 to 60% of itself, and typically moves a centre by 0.1 eV, or by 0.3 for an early metal's d and 0.7 for a metal's p."}, "notes": ["Our DFT code projects the states on free atoms' orbitals, made orthogonal by Löwdin's method, and our own script averages over energy, so counts and shares are approximate.", "A shell's centre is the mean energy of the middle 80% of its filled states, over all its element's atoms, and its marks are the means around their 10% and 90% points. Its count includes its share of the bonds, so a formally empty shell has one too.", "Energies are from the Fermi level, and states are counted down to −17 eV. A shell may have gaps between its marks, so its centre is a mean and needn't be a level. Weight in a distant band can pull a mark far out, and the centre too.", "Densities of states are of both spins, and are converged to about 5%, except beside narrow peaks and in dips. Those at the Fermi level are averaged over about 0.1 eV, so beside a steep edge they take in its tail.", "The rest of the states lies in shells that aren't named, such as most elements' outer s, or in no orbital, as between the atoms. Most metals' empty p shells aren't projected on, so their neighbours' counts and shares take in part of that weight.", "These states are calculated without spin–orbit coupling, which would split Sb 5p."], "caution": "The crystal's structure or ground state is in some doubt; see the notes after the results.", "values": {"filled_shells": {"Nb 4d": {"electrons_per_atom": 4.4, "centre_eV": -2.1, "lower_mark_eV": -5.4, "upper_mark_eV": -0.6}, "Sb 5s": {"electrons_per_atom": 1.5, "centre_eV": -9.68, "lower_mark_eV": -10.9, "upper_mark_eV": -5.1}, "Sb 5p": {"electrons_per_atom": 3.3, "centre_eV": -3.27, "lower_mark_eV": -5.3, "upper_mark_eV": -1.4}}, "states_at_the_fermi_level_per_eV_per_atom": 0.46, "mean_states_per_eV_per_atom_in_ranges_from_the_fermi_level": {"−1.5 to 0 eV": 0.76, "−0.3 to 0 eV": 0.37, "0 to 0.3 eV": 0.44, "0 to 1.5 eV": 0.55}, "shares_at_the_fermi_level_percent": {"Nb 4d": 83, "Sb 5p": 11, "Sb 5s": 1, "the rest": 4}, "states_at_the_fermi_level_per_eV_per_atom_of_its_element": {"Nb 4d": 0.68, "Sb 5s": 0.015, "Sb 5p": 0.12}}, "structure": {"cell": {"a": 10.386, "c": 3.581}, "sites": [["Nb", "2a", 0, 0, 0], ["Nb", "8h", 0.3113, 0.3733, 0], ["Sb", "8h", 0.0543, 0.2913, 0]], "relaxed_in": "r²SCAN", "starting_structure": "a measured one from the Crystallography Open Database"}, "ground_state": {"method": "r²SCAN", "program": "our DFT code", "energy_above_hull_meV_per_atom": 0, "magnetic_order": "none"}, "notes_on_the_results": {"notes": ["Within 1.5 eV of the Fermi level the density of states, per eV and atom and averaged over about 0.1 eV, is highest (1.25) at −1.10 eV. Within 1.5 eV of the Fermi level it is lowest (0.36) at −0.15 eV.", "The remaining notes are on the crystal's structure and ground state.", "Learned potentials relaxed some other structures of this formula and put them higher, and DFT didn't calculate them, so one may still be lower."]}, "run_times": {"this_property": ["Our DFT code, r²SCAN single point with density of states (9 atoms, 11×11×11 k-mesh, 19×19×19 k-mesh for the density of states): 50 s on 16 vCPUs (AMD EPYC)."]}}